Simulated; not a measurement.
{"formula": "Co2Ni2Ir", "space_group": "C2/m", "property": "Mössbauer parameters", "of": {"nucleus": "193Ir"}, "method": {"name": "r²SCAN", "program": "dft", "known_error": "These runs use the DFT code's usual PAW data, as the ground state did."}, "notes": ["The hyperfine field rests on the calculated magnetic order, leaves out its orbital and dipolar parts, which can be as large, and isn't given as a value. It has hardly been tested at this nucleus, and may be several times off.", "Spin–orbit coupling is left out, which can move the gradients at and beside Ir. In our tests it moved some heavy elements' by next to nothing, and Bi's in Bi₂Se₃ by over half.", "The gradients are those of the magnetic state, whose order, uneven filling of the orbitals or slight distortion can give a site a gradient or an asymmetry that the structure's symmetry forbids.", "The remaining notes are on the crystal's structure and ground state.", "r²SCAN puts the magnetic metals Cr, Fe and Co too low in energy beside many of their compounds, so one that has been made can seem unstable, most of all where that element is among its competing phases.", "The magnetic orders were compared without spin–orbit coupling, which is strong on Ir, and can change which is lowest.", "r²SCAN can give a metal moments that are too large, or that the real one lacks, and can choose the wrong order."], "values": {"sites": {"Ir": {"isomer_shift_mm_per_s": 0.85, "quadrupole_splitting_mm_per_s": -0.48, "Vzz_1e21_V_per_m2": -2.94, "asymmetry": 0.57, "Vzz_axis": "towards a neighbouring Co", "contact_hyperfine_field_T": null}}}, "structure": {"cell": {"a": 7.942, "b": 3.629, "c": 5.6, "beta": 134.39}, "sites": [["Co", "4i", 0.4017, 0, 0.2078], ["Ni", "4i", 0.1983, 0, 0.6004], ["Ir", "2a", 0, 0, 0]], "relaxed_in": "r²SCAN", "starting_structure": "a calculated one from the Alexandria database"}, "ground_state": {"method": "r²SCAN", "program": "dft", "energy_above_hull_meV_per_atom": 37, "magnetic_order": "ferromagnetic"}, "notes_on_the_results": {"notes": ["The parameters are for atoms at rest. Velocities are for the γ ray of 73 keV. The splitting has the sign of eQVzz, for the ground level's tabulated quadrupole moment Q of +751 mb (Stone, IAEA, INDC(NDS)-0833, 2021).", "At Ir the calculation gives a contact hyperfine field of −92.6 T, counted as positive along the crystal's net spin moment.", "By Löwdin's projections in the DFT code, Ir's d orbitals hold 8.13 electrons, and dxy + dx²−y² − (dxz + dyz)/2 − dz² is −0.01, with z along the axis of Vzz. These counts move charge from anions to cations, so they compare only between sites with like neighbours, and to about 0.03 electron. A positive imbalance makes Vzz more positive, but uneven p orbitals, which aren't counted, often outweigh it.", "The isomer shift is against Ir metal, from the density at the nucleus by a straight line that is fitted to the measured shifts of 7 sites. So few sites make the known error itself unsure, and five of them are complex ions, which we calculated in salts of our own choice."]}, "run_times": {"this_property": ["r²SCAN single point with electric field gradients (5 atoms, 6,912 k-points, spin-polarised): 3.4 min on 16 vCPUs (Intel Xeon).", "r²SCAN single point with electric field gradients on a coarser k-mesh as a check (5 atoms, 3,072 k-points, spin-polarised): 45 s on 16 vCPUs (Intel Xeon).", "r²SCAN single point (5 atoms, 1,620 k-points, spin-polarised): 61 s on 16 vCPUs (AMD EPYC).", "Together these used 83 vCPU-minutes."]}}